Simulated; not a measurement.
{"material": "amorphous P₂Sn₂O₉ on 4H-SiC", "family": "amorphous insulators on GaN and silicon carbide", "design": {"channel": "4H-SiC", "host": "Sn", "guest": "P", "share": 0.5, "nitrogen": 0}, "what": "one periodic stack of amorphous P₂Sn₂O₉ and 4H-SiC(0001), with two interfaces", "formula": "Sn16C120H24O84P16Si120", "method": "Quenched from the melt with the learned potential PET-MAD, and partly relaxed in r²SCAN with the channel's inner planes held. The barriers use this stack's line-up, HSE06 edges for the channel, and dielectric-dependent PBE0 edges for the vibrating glass. The channel is two mirrored halves, whose backs are capped with hydrogen and face each other across a gap.", "check_against_measurements": {"summary": "Barriers for holes were compared with 18 photoemission values from three groups, mostly of simple oxides on GaN. A change of insulator within one group's values was 0.63 eV off, against 1.03 eV for predicting no change, but among the metal oxides alone it was hardly better than predicting no change. Barriers for electrons failed the same check (1.6 eV off, no better than no change), and oxynitrides, the interface's own dipole and the other properties are unchecked.", "properties": {"barrier for holes": {"bar": "missed, with an error in a change of 0.63 eV, where 0.5 was allowed and predicting no change gives 1.03", "least_change_taken_as_resolved": "0.65 eV"}}, "failed": {"barrier for electrons": "an error in a change of 1.63 eV, against a bar of 0.50 and 1.60 for predicting no change"}}, "known_limit": "Against 12 measured cases on GaN and SiC, ten of this method's conduction edges were within about 0.8 eV, as often high as low. MgO's was about 3 eV too low, and that of an oxide of Al and Ti 1.5 eV too high. So a change in the barrier for electrons between insulators was no better than predicting none.", "caveats": ["By our own rule, a cell is partly crystallised if its cations' strongest Bragg peak is over half a perfect crystal's. Glassy ones have 0.15 to 0.4 of it, and some lie between.", "The hybrid's gaps of these glasses can miss those of real films by about 2 eV either way. Silica's is 9.9 eV against a measured 8.9 (Afanas'ev and Stesmans, 2000), and MgO's barriers on GaN are 2.3 eV for holes and 0.1 for electrons, against a measured 1.2 and 2.8 (Supardan and colleagues, 2019)."], "quench_ps": 14.4, "partly_crystallised": false, "strongest_bragg_peak_of_the_cations": 0.251, "barriers_ev": {"electrons": null, "holes": null}, "r2scan_gap_at_one_k_point_ev": 0.004, "largest_force_left_ev_angstrom": 0.296, "structure_from_learned_potential": {"lattice_angstrom": [[9.228, 5.328, 0.0], [-9.228, 5.328, 0.0], [0.0, 0.0, 47.115]], "sites_fractional": [["Si", 0.9989, 0.5047, 0.5831], ["Si", 0.1647, 0.8348, 0.5831], ["Si", 0.999, 0.0023, 0.5827], ["Si", 0.1656, 0.3365, 0.5807], ["Si", 0.3372, 0.6726, 0.5819], ["Si", 0.3369, 0.1696, 0.583], ["Si", 0.4992, 0.5002, 0.5807], ["Si", 0.6707, 0.8378, 0.5808], ["Si", 0.5009, 0.0018, 0.582], ["Si", 0.6683, 0.3351, 0.582], ["Si", 0.8335, 0.6692, 0.5813], ["Si", 0.8343, 0.1669, 0.5827], ["C", 0.168, 0.6692, 0.5689], ["C", 0.3332, 0.0009, 0.5691], ["C", 0.169, 0.1698, 0.5693], ["C", 0.3336, 0.5027, 0.5682], ["C", 0.5026, 0.8372, 0.5679], ["C", 0.5012, 0.3353, 0.568], ["C", 0.6653, 0.6675, 0.5682], ["C", 0.8353, 0.0027, 0.5675], ["C", 0.6674, 0.1676, 0.5685], ["C", 0.8331, 0.5015, 0.568], ["C", 0.0008, 0.8366, 0.5682], ["C", 0.9993, 0.3368, 0.5688], ["Si", 0.1666, 0.6672, 0.5289], ["Si", 0.333, 0.9999, 0.5289], ["Si", 0.167, 0.1668, 0.5289], ["Si", 0.3332, 0.5004, 0.5282], ["Si", 0.5004, 0.8344, 0.5283], ["Si", 0.5002, 0.3335, 0.5284], ["Si", 0.6665, 0.6666, 0.5283], ["Si", 0.8337, 0.0005, 0.5283], ["Si", 0.6668, 0.1666, 0.5287], ["Si", 0.8334, 0.5001, 0.5285], ["Si", 0.0004, 0.8341, 0.5287], ["Si", 0.9994, 0.334, 0.5287], ["C", 0.1667, 0.5, 0.515], ["C", 0.3333, 0.8333, 0.515], ["C", 0.1667, 1.0, 0.515], ["C", 0.3333, 0.3333, 0.515], ["C", 0.5, 0.6667, 0.515], ["C", 0.5, 0.1667, 0.515], ["C", 0.6667, 0.5, 0.515], ["C", 0.8333, 0.8333, 0.515], ["C", 0.6667, 1.0, 0.515], ["C", 0.8333, 0.3333, 0.515], ["C", 0.0, 0.6667, 0.515], ["C", 0.0, 0.1667, 0.515], ["Si", 0.1667, 0.5, 0.4748], ["Si", 0.3333, 0.8333, 0.4748], ["Si", 0.1667, 1.0, 0.4748], ["Si", 0.3333, 0.3333, 0.4748], ["Si", 0.5, 0.6667, 0.4748], ["Si", 0.5, 0.1667, 0.4748], ["Si", 0.6667, 0.5, 0.4748], ["Si", 0.8333, 0.8333, 0.4748], ["Si", 0.6667, 1.0, 0.4748], ["Si", 0.8333, 0.3333, 0.4748], ["Si", 0.0, 0.6667, 0.4748], ["Si", 0.0, 0.1667, 0.4748], ["C", 0.1667, 0.6667, 0.4614], ["C", 0.3333, 0.0, 0.4614], ["C", 0.1667, 0.1667, 0.4614], ["C", 0.3333, 0.5, 0.4614], ["C", 0.5, 0.8333, 0.4614], ["C", 0.5, 0.3333, 0.4614], ["C", 0.6667, 0.6667, 0.4614], ["C", 0.8333, 0.0, 0.4614], ["C", 0.6667, 0.1667, 0.4614], ["C", 0.8333, 0.5, 0.4614], ["C", 0.0, 0.8333, 0.4614], ["C", 0.0, 0.3333, 0.4614], ["Si", 0.1667, 0.6667, 0.4213], ["Si", 0.3333, 0.0, 0.4213], ["Si", 0.1667, 0.1667, 0.4213], ["Si", 0.3333, 0.5, 0.4213], ["Si", 0.5, 0.8333, 0.4213], ["Si", 0.5, 0.3333, 0.4213], ["Si", 0.6667, 0.6667, 0.4213], ["Si", 0.8333, 0.0, 0.4213], ["Si", 0.6667, 0.1667, 0.4213], ["Si", 0.8333, 0.5, 0.4213], ["Si", 0.0, 0.8333, 0.4213], ["Si", 0.0, 0.3333, 0.4213], ["C", 1.0, 0.5, 0.4081], ["C", 0.1667, 0.8333, 0.4081], ["C", 0.0, 0.0, 0.4081], ["C", 0.1667, 0.3333, 0.4081], ["C", 0.3333, 0.6667, 0.4081], ["C", 0.3333, 0.1667, 0.4081], ["C", 0.5, 0.5, 0.4081], ["C", 0.6667, 0.8333, 0.4081], ["C", 0.5, 1.0, 0.4081], ["C", 0.6667, 0.3333, 0.4081], ["C", 0.8333, 0.6667, 0.4081], ["C", 0.8333, 0.1667, 0.4081], ["Si", 1.0, 0.5, 0.3679], ["Si", 0.1667, 0.8333, 0.3679], ["Si", 0.0, 0.0, 0.3679], ["Si", 0.1667, 0.3333, 0.3679], ["Si", 0.3333, 0.6667, 0.3679], ["Si", 0.3333, 0.1667, 0.3679], ["Si", 0.5, 0.5, 0.3679], ["Si", 0.6667, 0.8333, 0.3679], ["Si", 0.5, 1.0, 0.3679], ["Si", 0.6667, 0.3333, 0.3679], ["Si", 0.8333, 0.6667, 0.3679], ["Si", 0.8333, 0.1667, 0.3679], ["C", 0.1667, 0.6667, 0.3545], ["C", 0.3333, 0.0, 0.3545], ["C", 0.1667, 0.1667, 0.3545], ["C", 0.3333, 0.5, 0.3545], ["C", 0.5, 0.8333, 0.3545], ["C", 0.5, 0.3333, 0.3545], ["C", 0.6667, 0.6667, 0.3545], ["C", 0.8333, 0.0, 0.3545], ["C", 0.6667, 0.1667, 0.3545], ["C", 0.8333, 0.5, 0.3545], ["C", 0.0, 0.8333, 0.3545], ["C", 0.0, 0.3333, 0.3545], ["H", 0.1667, 0.6667, 0.3318], ["H", 0.3333, 0.0, 0.3318], ["H", 0.1667, 0.1667, 0.3318], ["H", 0.3333, 0.5, 0.3318], ["H", 0.5, 0.8333, 0.3318], ["H", 0.5, 0.3333, 0.3318], ["H", 0.6667, 0.6667, 0.3318], ["H", 0.8333, 0.0, 0.3318], ["H", 0.6667, 0.1667, 0.3318], ["H", 0.8333, 0.5, 0.3318], ["H", 0.0, 0.8333, 0.3318], ["H", 0.0, 0.3333, 0.3318], ["Si", 0.9999, 0.5041, 0.0023], ["Si", 0.1652, 0.834, 0.9999], ["Si", 0.997, 0.9998, 0.9985], ["Si", 0.1719, 0.3364, 0.0006], ["Si", 0.3295, 0.666, 0.0003], ["Si", 0.3307, 0.1667, 0.9992], ["Si", 0.4971, 0.5007, 0.9991], ["Si", 0.659, 0.8357, 0.9997], ["Si", 0.4969, 0.0018, 0.0001], ["Si", 0.6615, 0.3355, 0.9997], ["Si", 0.8282, 0.6634, 0.9984], ["Si", 0.8409, 0.1846, 0.9968], ["C", 0.1654, 0.6697, 0.0143], ["C", 0.3311, 0.0014, 0.0138], ["C", 0.1633, 0.1642, 0.0131], ["C", 0.3346, 0.5032, 0.0144], ["C", 0.4952, 0.8351, 0.0141], ["C", 0.4956, 0.3338, 0.0135], ["C", 0.6651, 0.6697, 0.0126], ["C", 0.8321, 0.0072, 0.0106], ["C", 0.6681, 0.1698, 0.012], ["C", 0.83, 0.5003, 0.014], ["C", 0.996, 0.8326, 0.0122], ["C", 0.0035, 0.3379, 0.0138], ["Si", 0.1668, 0.6675, 0.0537], ["Si", 0.333, 0.0003, 0.0533], ["Si", 0.1661, 0.1657, 0.053], ["Si", 0.334, 0.5006, 0.0535], ["Si", 0.4989, 0.8333, 0.0534], ["Si", 0.4989, 0.3333, 0.0531], ["Si", 0.6663, 0.6671, 0.0527], ["Si", 0.8333, 0.0021, 0.0522], ["Si", 0.6676, 0.1673, 0.0526], ["Si", 0.8323, 0.5002, 0.0534], ["Si", 0.9991, 0.8332, 0.0527], ["Si", 0.0002, 0.3335, 0.0534], ["C", 0.1667, 0.5, 0.0667], ["C", 0.3333, 0.8333, 0.0667], ["C", 0.1667, 1.0, 0.0667], ["C", 0.3333, 0.3333, 0.0667], ["C", 0.5, 0.6667, 0.0667], ["C", 0.5, 0.1667, 0.0667], ["C", 0.6667, 0.5, 0.0667], ["C", 0.8333, 0.8333, 0.0667], ["C", 0.6667, 1.0, 0.0667], ["C", 0.8333, 0.3333, 0.0667], ["C", 0.0, 0.6667, 0.0667], ["C", 0.0, 0.1667, 0.0667], ["Si", 0.1667, 0.5, 0.1069], ["Si", 0.3333, 0.8333, 0.1069], ["Si", 0.1667, 1.0, 0.1069], ["Si", 0.3333, 0.3333, 0.1069], ["Si", 0.5, 0.6667, 0.1069], ["Si", 0.5, 0.1667, 0.1069], ["Si", 0.6667, 0.5, 0.1069], ["Si", 0.8333, 0.8333, 0.1069], ["Si", 0.6667, 1.0, 0.1069], ["Si", 0.8333, 0.3333, 0.1069], ["Si", 0.0, 0.6667, 0.1069], ["Si", 0.0, 0.1667, 0.1069], ["C", 0.1667, 0.6667, 0.1203], ["C", 0.3333, 0.0, 0.1203], ["C", 0.1667, 0.1667, 0.1203], ["C", 0.3333, 0.5, 0.1203], ["C", 0.5, 0.8333, 0.1203], ["C", 0.5, 0.3333, 0.1203], ["C", 0.6667, 0.6667, 0.1203], ["C", 0.8333, 0.0, 0.1203], ["C", 0.6667, 0.1667, 0.1203], ["C", 0.8333, 0.5, 0.1203], ["C", 0.0, 0.8333, 0.1203], ["C", 0.0, 0.3333, 0.1203], ["Si", 0.1667, 0.6667, 0.1603], ["Si", 0.3333, 0.0, 0.1603], ["Si", 0.1667, 0.1667, 0.1603], ["Si", 0.3333, 0.5, 0.1603], ["Si", 0.5, 0.8333, 0.1603], ["Si", 0.5, 0.3333, 0.1603], ["Si", 0.6667, 0.6667, 0.1603], ["Si", 0.8333, 0.0, 0.1603], ["Si", 0.6667, 0.1667, 0.1603], ["Si", 0.8333, 0.5, 0.1603], ["Si", 0.0, 0.8333, 0.1603], ["Si", 0.0, 0.3333, 0.1603], ["C", 1.0, 0.5, 0.1736], ["C", 0.1667, 0.8333, 0.1736], ["C", 0.0, 0.0, 0.1736], ["C", 0.1667, 0.3333, 0.1736], ["C", 0.3333, 0.6667, 0.1736], ["C", 0.3333, 0.1667, 0.1736], ["C", 0.5, 0.5, 0.1736], ["C", 0.6667, 0.8333, 0.1736], ["C", 0.5, 1.0, 0.1736], ["C", 0.6667, 0.3333, 0.1736], ["C", 0.8333, 0.6667, 0.1736], ["C", 0.8333, 0.1667, 0.1736], ["Si", 1.0, 0.5, 0.2138], ["Si", 0.1667, 0.8333, 0.2138], ["Si", 0.0, 0.0, 0.2138], ["Si", 0.1667, 0.3333, 0.2138], ["Si", 0.3333, 0.6667, 0.2138], ["Si", 0.3333, 0.1667, 0.2138], ["Si", 0.5, 0.5, 0.2138], ["Si", 0.6667, 0.8333, 0.2138], ["Si", 0.5, 1.0, 0.2138], ["Si", 0.6667, 0.3333, 0.2138], ["Si", 0.8333, 0.6667, 0.2138], ["Si", 0.8333, 0.1667, 0.2138], ["C", 0.1667, 0.6667, 0.2271], ["C", 0.3333, 0.0, 0.2271], ["C", 0.1667, 0.1667, 0.2271], ["C", 0.3333, 0.5, 0.2271], ["C", 0.5, 0.8333, 0.2271], ["C", 0.5, 0.3333, 0.2271], ["C", 0.6667, 0.6667, 0.2271], ["C", 0.8333, 0.0, 0.2271], ["C", 0.6667, 0.1667, 0.2271], ["C", 0.8333, 0.5, 0.2271], ["C", 0.0, 0.8333, 0.2271], ["C", 0.0, 0.3333, 0.2271], ["H", 0.1667, 0.6667, 0.2499], ["H", 0.3333, 0.0, 0.2499], ["H", 0.1667, 0.1667, 0.2499], ["H", 0.3333, 0.5, 0.2499], ["H", 0.5, 0.8333, 0.2499], ["H", 0.5, 0.3333, 0.2499], ["H", 0.6667, 0.6667, 0.2499], ["H", 0.8333, 0.0, 0.2499], ["H", 0.6667, 0.1667, 0.2499], ["H", 0.8333, 0.5, 0.2499], ["H", 0.0, 0.8333, 0.2499], ["H", 0.0, 0.3333, 0.2499], ["O", 0.8405, 0.1643, 0.6166], ["O", 0.7311, 0.0367, 0.7654], ["O", 0.6599, 0.4163, 0.7981], ["O", 0.9067, 0.9145, 0.671], ["O", 0.9112, 0.5579, 0.8248], ["O", 0.8453, 0.4053, 0.9253], ["Sn", 0.5142, 0.8257, 0.6415], ["P", 0.7689, 0.4142, 0.8213], ["O", 0.1669, 0.3503, 0.6157], ["Sn", 0.859, 0.0267, 0.644], ["O", 0.5541, 0.4204, 0.6614], ["O", 0.819, 0.6489, 0.9643], ["P", 0.622, 0.8375, 0.9326], ["O", 0.0714, 0.889, 0.7135], ["O", 0.9985, 0.5066, 0.9678], ["O", 0.6769, 0.9736, 0.8194], ["O", 0.8771, 0.2236, 0.7288], ["P", 0.7014, 0.6754, 0.8789], ["O", 0.5143, 0.5114, 0.7649], ["Sn", 0.2563, 0.6193, 0.7471], ["O", 0.3532, 0.1766, 0.6171], ["O", 0.5729, 0.3423, 0.722], ["O", 0.5096, 0.6728, 0.8041], ["P", 0.4426, 0.3919, 0.8912], ["O", 0.5413, 0.5337, 0.8739], ["Sn", 0.683, 0.4849, 0.7564], ["O", 0.3172, 0.6555, 0.9663], ["O", 0.1113, 0.8962, 0.7661], ["O", 0.6779, 0.8468, 0.6153], ["O", 0.019, 0.8866, 0.9194], ["P", 0.9036, 0.3824, 0.7364], ["O", 0.3233, 0.4039, 0.9065], ["O", 0.7319, 0.615, 0.7195], ["O", 0.3768, 0.0605, 0.6718], ["O", 0.19, 0.849, 0.8238], ["O", 0.785, 0.6728, 0.8525], ["O", 0.8029, 0.2957, 0.8147], ["O", 0.3155, 0.3791, 0.6577], ["O", 0.3224, 0.0345, 0.7342], ["O", 0.8995, 0.4552, 0.7091], ["Sn", 0.3218, 0.5032, 0.9422], ["P", 0.2218, 0.6316, 0.6783], ["O", 0.3242, 0.1547, 0.9646], ["O", 0.65, 0.3349, 0.9659], ["O", 0.3128, 0.114, 0.8032], ["O", 0.8724, 0.2376, 0.9622], ["O", 0.5246, 0.6425, 0.6597], ["P", 0.3317, 0.9866, 0.8155], ["O", 0.455, 0.7754, 0.7524], ["O", 0.4001, 0.9349, 0.7929], ["O", 0.6543, 0.257, 0.6758], ["O", 0.6716, 0.9821, 0.6625], ["O", 0.9942, 0.5163, 0.6172], ["P", 0.1109, 0.8947, 0.8923], ["Sn", 0.9906, 0.7658, 0.841], ["O", 0.0415, 0.2295, 0.6617], ["O", 0.5319, 0.3568, 0.912], ["Sn", 0.4553, 0.2715, 0.8308], ["Sn", 0.4903, 0.1394, 0.7062], ["O", 0.8537, 0.6442, 0.6709], ["P", 0.9419, 0.8105, 0.7742], ["O", 0.4335, 0.0674, 0.8406], ["O", 0.155, 0.8298, 0.6176], ["O", 0.2269, 0.5586, 0.706], ["O", 0.0474, 0.4589, 0.752], ["O", 0.3941, 0.4072, 0.8129], ["O", 0.3696, 0.274, 0.8686], ["P", 0.4793, 0.495, 0.6484], ["O", 0.8684, 0.8645, 0.754], ["O", 0.7613, 0.6296, 0.9046], ["O", 0.661, 0.3697, 0.8467], ["O", 0.0035, 0.1189, 0.9168], ["O", 0.106, 0.671, 0.6742], ["O", 0.1693, 0.8334, 0.9654], ["O", 0.9955, 0.0104, 0.6166], ["O", 0.8313, 0.6712, 0.6152], ["O", 0.5003, 0.9994, 0.6174], ["O", 0.2703, 0.977, 0.9045], ["P", 0.7409, 0.0634, 0.7331], ["O", 0.2817, 0.4966, 0.7775], ["O", 0.6293, 0.839, 0.9665], ["O", 0.6641, 0.3276, 0.6162], ["O", 0.7806, 0.3587, 0.756], ["O", 0.6025, 0.0598, 0.7241], ["Sn", 0.5119, 0.1764, 0.6408], ["O", 0.7867, 0.8661, 0.93], ["Sn", 0.7108, 0.4872, 0.9363], ["Sn", 0.3283, 0.9944, 0.9448], ["O", 0.7712, 0.9635, 0.7159], ["O", 0.0817, 0.9642, 0.8667], ["O", 0.4873, 0.4936, 0.6159], ["O", 0.0682, 0.7427, 0.8817], ["O", 0.9372, 0.8464, 0.8052], ["Sn", 0.9881, 0.6762, 0.6395], ["O", 0.1878, 0.7585, 0.7353], ["O", 0.3684, 0.7642, 0.6732], ["O", 0.9921, 0.9922, 0.9637], ["O", 0.0885, 0.4223, 0.9279], ["O", 0.189, 0.3357, 0.9672], ["Sn", 0.8572, 0.8278, 0.7082], ["O", 0.357, 0.6836, 0.616], ["O", 0.6011, 0.9527, 0.921], ["O", 0.1763, 0.5036, 0.6558], ["O", 0.6925, 0.8074, 0.8804], ["O", 0.4916, 0.4967, 0.9648], ["P", 0.1769, 0.8945, 0.7357], ["Sn", 0.7252, 0.4624, 0.6896], ["P", 0.9536, 0.3882, 0.9438], ["O", 0.5136, 0.6801, 0.9248], ["P", 0.4274, 0.5224, 0.7902], ["O", 0.4904, 0.005, 0.9657], ["Sn", 0.8715, 0.1409, 0.8101], ["P", 0.9493, 0.9817, 0.9312], ["O", 0.8852, 0.6489, 0.7693], ["Sn", 0.5486, 0.8693, 0.7886], ["P", 0.1644, 0.3565, 0.6479]]}, "structure_after_r2scan": {"lattice_angstrom": [[9.228, 5.328, 0.0], [-9.228, 5.328, 0.0], [0.0, 0.0, 47.115]], "sites_fractional": [["Si", 0.0006, 0.5019, 0.5832], ["Si", 0.1666, 0.8324, 0.5835], ["Si", 0.0014, 0.0, 0.5826], ["Si", 0.1676, 0.3336, 0.5807], ["Si", 0.3392, 0.6701, 0.5821], ["Si", 0.3382, 0.1668, 0.5831], ["Si", 0.5012, 0.4974, 0.5811], ["Si", 0.6722, 0.8346, 0.5809], ["Si", 0.5026, 0.9987, 0.5824], ["Si", 0.6695, 0.3321, 0.5823], ["Si", 0.8354, 0.6669, 0.5819], ["Si", 0.8367, 0.1642, 0.5834], ["C", 0.1688, 0.6661, 0.569], ["C", 0.334, 0.9978, 0.5693], ["C", 0.1695, 0.1666, 0.5692], ["C", 0.3347, 0.4997, 0.5685], ["C", 0.5036, 0.8344, 0.568], ["C", 0.5017, 0.3323, 0.5682], ["C", 0.6664, 0.6642, 0.5684], ["C", 0.836, 0.9992, 0.5675], ["C", 0.6686, 0.1642, 0.5688], ["C", 0.8335, 0.4983, 0.5683], ["C", 0.0013, 0.8332, 0.5683], ["C", 0.0002, 0.3335, 0.5691], ["Si", 0.1673, 0.6671, 0.529], ["Si", 0.3335, 0.9996, 0.529], ["Si", 0.1676, 0.1666, 0.5288], ["Si", 0.3338, 0.5004, 0.5284], ["Si", 0.501, 0.8344, 0.5283], ["Si", 0.5007, 0.3334, 0.5284], ["Si", 0.6671, 0.6663, 0.5284], ["Si", 0.8343, 0.0006, 0.5283], ["Si", 0.6675, 0.1664, 0.5288], ["Si", 0.8336, 0.4999, 0.5286], ["Si", 0.0009, 0.8339, 0.5286], ["Si", 0.9998, 0.3338, 0.5288], ["C", 0.1667, 0.5, 0.515], ["C", 0.3333, 0.8333, 0.515], ["C", 0.1667, 1.0, 0.515], ["C", 0.3333, 0.3333, 0.515], ["C", 0.5, 0.6667, 0.515], ["C", 0.5, 0.1667, 0.515], ["C", 0.6667, 0.5, 0.515], ["C", 0.8333, 0.8333, 0.515], ["C", 0.6667, 1.0, 0.515], ["C", 0.8333, 0.3333, 0.515], ["C", 0.0, 0.6667, 0.515], ["C", 0.0, 0.1667, 0.515], ["Si", 0.1667, 0.5, 0.4748], ["Si", 0.3333, 0.8333, 0.4748], ["Si", 0.1667, 1.0, 0.4748], ["Si", 0.3333, 0.3333, 0.4748], ["Si", 0.5, 0.6667, 0.4748], ["Si", 0.5, 0.1667, 0.4748], ["Si", 0.6667, 0.5, 0.4748], ["Si", 0.8333, 0.8333, 0.4748], ["Si", 0.6667, 1.0, 0.4748], ["Si", 0.8333, 0.3333, 0.4748], ["Si", 0.0, 0.6667, 0.4748], ["Si", 0.0, 0.1667, 0.4748], ["C", 0.1667, 0.6667, 0.4614], ["C", 0.3333, 0.0, 0.4614], ["C", 0.1667, 0.1667, 0.4614], ["C", 0.3333, 0.5, 0.4614], ["C", 0.5, 0.8333, 0.4614], ["C", 0.5, 0.3333, 0.4614], ["C", 0.6667, 0.6667, 0.4614], ["C", 0.8333, 0.0, 0.4614], ["C", 0.6667, 0.1667, 0.4614], ["C", 0.8333, 0.5, 0.4614], ["C", 0.0, 0.8333, 0.4614], ["C", 0.0, 0.3333, 0.4614], ["Si", 0.1667, 0.6667, 0.4213], ["Si", 0.3333, 0.0, 0.4213], ["Si", 0.1667, 0.1667, 0.4213], ["Si", 0.3333, 0.5, 0.4213], ["Si", 0.5, 0.8333, 0.4213], ["Si", 0.5, 0.3333, 0.4213], ["Si", 0.6667, 0.6667, 0.4213], ["Si", 0.8333, 0.0, 0.4213], ["Si", 0.6667, 0.1667, 0.4213], ["Si", 0.8333, 0.5, 0.4213], ["Si", 0.0, 0.8333, 0.4213], ["Si", 0.0, 0.3333, 0.4213], ["C", 1.0, 0.5, 0.4081], ["C", 0.1667, 0.8333, 0.4081], ["C", 0.0, 0.0, 0.4081], ["C", 0.1667, 0.3333, 0.4081], ["C", 0.3333, 0.6667, 0.4081], ["C", 0.3333, 0.1667, 0.4081], ["C", 0.5, 0.5, 0.4081], ["C", 0.6667, 0.8333, 0.4081], ["C", 0.5, 1.0, 0.4081], ["C", 0.6667, 0.3333, 0.4081], ["C", 0.8333, 0.6667, 0.4081], ["C", 0.8333, 0.1667, 0.4081], ["Si", 1.0, 0.5, 0.3679], ["Si", 0.1667, 0.8333, 0.3679], ["Si", 0.0, 0.0, 0.3679], ["Si", 0.1667, 0.3333, 0.3679], ["Si", 0.3333, 0.6667, 0.3679], ["Si", 0.3333, 0.1667, 0.3679], ["Si", 0.5, 0.5, 0.3679], ["Si", 0.6667, 0.8333, 0.3679], ["Si", 0.5, 1.0, 0.3679], ["Si", 0.6667, 0.3333, 0.3679], ["Si", 0.8333, 0.6667, 0.3679], ["Si", 0.8333, 0.1667, 0.3679], ["C", 0.1667, 0.6667, 0.3545], ["C", 0.3333, 0.0, 0.3545], ["C", 0.1667, 0.1667, 0.3545], ["C", 0.3333, 0.5, 0.3545], ["C", 0.5, 0.8333, 0.3545], ["C", 0.5, 0.3333, 0.3545], ["C", 0.6667, 0.6667, 0.3545], ["C", 0.8333, 0.0, 0.3545], ["C", 0.6667, 0.1667, 0.3545], ["C", 0.8333, 0.5, 0.3545], ["C", 0.0, 0.8333, 0.3545], ["C", 0.0, 0.3333, 0.3545], ["H", 0.1667, 0.6667, 0.3318], ["H", 0.3333, 0.0, 0.3318], ["H", 0.1667, 0.1667, 0.3318], ["H", 0.3333, 0.5, 0.3318], ["H", 0.5, 0.8333, 0.3318], ["H", 0.5, 0.3333, 0.3318], ["H", 0.6667, 0.6667, 0.3318], ["H", 0.8333, 0.0, 0.3318], ["H", 0.6667, 0.1667, 0.3318], ["H", 0.8333, 0.5, 0.3318], ["H", 0.0, 0.8333, 0.3318], ["H", 0.0, 0.3333, 0.3318], ["Si", 0.0, 0.5029, 0.002], ["Si", 0.166, 0.8332, 0.9996], ["Si", 0.9961, 0.9983, 0.9982], ["Si", 0.1717, 0.3346, 0.0005], ["Si", 0.3298, 0.6644, 0.9998], ["Si", 0.331, 0.1658, 0.9989], ["Si", 0.4976, 0.4996, 0.9989], ["Si", 0.6598, 0.8345, 0.9995], ["Si", 0.4985, 0.0014, 1.0], ["Si", 0.6623, 0.3344, 0.9998], ["Si", 0.8287, 0.6624, 0.9981], ["Si", 0.8412, 0.183, 0.9969], ["C", 0.1652, 0.6681, 0.0139], ["C", 0.3314, 0.0001, 0.0137], ["C", 0.1622, 0.1617, 0.0129], ["C", 0.334, 0.5009, 0.0143], ["C", 0.4951, 0.8331, 0.0137], ["C", 0.4954, 0.3322, 0.0134], ["C", 0.6648, 0.6683, 0.0124], ["C", 0.8313, 0.0052, 0.0105], ["C", 0.6684, 0.1684, 0.0121], ["C", 0.8302, 0.499, 0.0139], ["C", 0.9958, 0.8314, 0.0118], ["C", 0.0033, 0.3365, 0.0137], ["Si", 0.1672, 0.6675, 0.0535], ["Si", 0.3333, 0.0004, 0.0533], ["Si", 0.1662, 0.1656, 0.0529], ["Si", 0.3343, 0.5008, 0.0535], ["Si", 0.4991, 0.8333, 0.0533], ["Si", 0.4991, 0.3333, 0.0531], ["Si", 0.6666, 0.667, 0.0527], ["Si", 0.8335, 0.0021, 0.0521], ["Si", 0.6679, 0.1673, 0.0527], ["Si", 0.8327, 0.5003, 0.0534], ["Si", 0.9994, 0.8332, 0.0525], ["Si", 0.0007, 0.3336, 0.0534], ["C", 0.1667, 0.5, 0.0667], ["C", 0.3333, 0.8333, 0.0667], ["C", 0.1667, 1.0, 0.0667], ["C", 0.3333, 0.3333, 0.0667], ["C", 0.5, 0.6667, 0.0667], ["C", 0.5, 0.1667, 0.0667], ["C", 0.6667, 0.5, 0.0667], ["C", 0.8333, 0.8333, 0.0667], ["C", 0.6667, 1.0, 0.0667], ["C", 0.8333, 0.3333, 0.0667], ["C", 0.0, 0.6667, 0.0667], ["C", 0.0, 0.1667, 0.0667], ["Si", 0.1667, 0.5, 0.1069], ["Si", 0.3333, 0.8333, 0.1069], ["Si", 0.1667, 1.0, 0.1069], ["Si", 0.3333, 0.3333, 0.1069], ["Si", 0.5, 0.6667, 0.1069], ["Si", 0.5, 0.1667, 0.1069], ["Si", 0.6667, 0.5, 0.1069], ["Si", 0.8333, 0.8333, 0.1069], ["Si", 0.6667, 1.0, 0.1069], ["Si", 0.8333, 0.3333, 0.1069], ["Si", 0.0, 0.6667, 0.1069], ["Si", 0.0, 0.1667, 0.1069], ["C", 0.1667, 0.6667, 0.1203], ["C", 0.3333, 0.0, 0.1203], ["C", 0.1667, 0.1667, 0.1203], ["C", 0.3333, 0.5, 0.1203], ["C", 0.5, 0.8333, 0.1203], ["C", 0.5, 0.3333, 0.1203], ["C", 0.6667, 0.6667, 0.1203], ["C", 0.8333, 0.0, 0.1203], ["C", 0.6667, 0.1667, 0.1203], ["C", 0.8333, 0.5, 0.1203], ["C", 0.0, 0.8333, 0.1203], ["C", 0.0, 0.3333, 0.1203], ["Si", 0.1667, 0.6667, 0.1603], ["Si", 0.3333, 0.0, 0.1603], ["Si", 0.1667, 0.1667, 0.1603], ["Si", 0.3333, 0.5, 0.1603], ["Si", 0.5, 0.8333, 0.1603], ["Si", 0.5, 0.3333, 0.1603], ["Si", 0.6667, 0.6667, 0.1603], ["Si", 0.8333, 0.0, 0.1603], ["Si", 0.6667, 0.1667, 0.1603], ["Si", 0.8333, 0.5, 0.1603], ["Si", 0.0, 0.8333, 0.1603], ["Si", 0.0, 0.3333, 0.1603], ["C", 1.0, 0.5, 0.1736], ["C", 0.1667, 0.8333, 0.1736], ["C", 0.0, 0.0, 0.1736], ["C", 0.1667, 0.3333, 0.1736], ["C", 0.3333, 0.6667, 0.1736], ["C", 0.3333, 0.1667, 0.1736], ["C", 0.5, 0.5, 0.1736], ["C", 0.6667, 0.8333, 0.1736], ["C", 0.5, 1.0, 0.1736], ["C", 0.6667, 0.3333, 0.1736], ["C", 0.8333, 0.6667, 0.1736], ["C", 0.8333, 0.1667, 0.1736], ["Si", 1.0, 0.5, 0.2138], ["Si", 0.1667, 0.8333, 0.2138], ["Si", 0.0, 0.0, 0.2138], ["Si", 0.1667, 0.3333, 0.2138], ["Si", 0.3333, 0.6667, 0.2138], ["Si", 0.3333, 0.1667, 0.2138], ["Si", 0.5, 0.5, 0.2138], ["Si", 0.6667, 0.8333, 0.2138], ["Si", 0.5, 1.0, 0.2138], ["Si", 0.6667, 0.3333, 0.2138], ["Si", 0.8333, 0.6667, 0.2138], ["Si", 0.8333, 0.1667, 0.2138], ["C", 0.1667, 0.6667, 0.2271], ["C", 0.3333, 0.0, 0.2271], ["C", 0.1667, 0.1667, 0.2271], ["C", 0.3333, 0.5, 0.2271], ["C", 0.5, 0.8333, 0.2271], ["C", 0.5, 0.3333, 0.2271], ["C", 0.6667, 0.6667, 0.2271], ["C", 0.8333, 0.0, 0.2271], ["C", 0.6667, 0.1667, 0.2271], ["C", 0.8333, 0.5, 0.2271], ["C", 0.0, 0.8333, 0.2271], ["C", 0.0, 0.3333, 0.2271], ["H", 0.1667, 0.6667, 0.2499], ["H", 0.3333, 0.0, 0.2499], ["H", 0.1667, 0.1667, 0.2499], ["H", 0.3333, 0.5, 0.2499], ["H", 0.5, 0.8333, 0.2499], ["H", 0.5, 0.3333, 0.2499], ["H", 0.6667, 0.6667, 0.2499], ["H", 0.8333, 0.0, 0.2499], ["H", 0.6667, 0.1667, 0.2499], ["H", 0.8333, 0.5, 0.2499], ["H", 0.0, 0.8333, 0.2499], ["H", 0.0, 0.3333, 0.2499], ["O", 0.8435, 0.1541, 0.6172], ["O", 0.7224, 0.9968, 0.7649], ["O", 0.671, 0.3771, 0.7994], ["O", 0.9149, 0.8995, 0.6715], ["O", 0.9153, 0.5299, 0.8278], ["O", 0.8461, 0.4006, 0.9248], ["Sn", 0.5194, 0.817, 0.6418], ["P", 0.7745, 0.3839, 0.8246], ["O", 0.1701, 0.3387, 0.6158], ["Sn", 0.8652, 0.0155, 0.6449], ["O", 0.5606, 0.4104, 0.6621], ["O", 0.8177, 0.6455, 0.964], ["P", 0.6189, 0.831, 0.9323], ["O", 0.0777, 0.8588, 0.7139], ["O", 0.9981, 0.5041, 0.9674], ["O", 0.6629, 0.9367, 0.822], ["O", 0.8737, 0.1785, 0.7281], ["P", 0.7004, 0.6606, 0.8779], ["O", 0.54, 0.492, 0.7662], ["Sn", 0.2601, 0.5851, 0.7466], ["O", 0.3529, 0.1708, 0.6172], ["O", 0.5829, 0.3126, 0.7236], ["O", 0.5129, 0.6461, 0.8037], ["P", 0.4427, 0.3793, 0.8915], ["O", 0.5405, 0.5202, 0.8736], ["Sn", 0.7, 0.4535, 0.7578], ["O", 0.3182, 0.6506, 0.9657], ["O", 0.1201, 0.8675, 0.7668], ["O", 0.6805, 0.839, 0.6154], ["O", 0.016, 0.8795, 0.9197], ["P", 0.9089, 0.3399, 0.7354], ["O", 0.3241, 0.3936, 0.9065], ["O", 0.7466, 0.586, 0.7209], ["O", 0.3765, 0.0524, 0.6721], ["O", 0.1966, 0.8214, 0.8273], ["O", 0.7846, 0.6542, 0.8519], ["O", 0.8115, 0.265, 0.821], ["O", 0.321, 0.3671, 0.6576], ["O", 0.3294, 0.9952, 0.7341], ["O", 0.9009, 0.4133, 0.7083], ["Sn", 0.3215, 0.4963, 0.942], ["P", 0.2274, 0.6189, 0.678], ["O", 0.3234, 0.1512, 0.9643], ["O", 0.6513, 0.3311, 0.966], ["O", 0.3144, 0.0842, 0.806], ["O", 0.8741, 0.2355, 0.9619], ["O", 0.528, 0.6319, 0.6602], ["P", 0.3368, 0.9588, 0.8181], ["O", 0.4522, 0.7482, 0.7529], ["O", 0.4016, 0.9057, 0.7951], ["O", 0.6562, 0.2368, 0.6749], ["O", 0.6783, 0.9701, 0.6633], ["O", 0.9951, 0.5095, 0.6174], ["P", 0.1072, 0.8799, 0.8932], ["Sn", 0.9933, 0.7399, 0.8423], ["O", 0.0478, 0.2186, 0.6618], ["O", 0.5336, 0.3479, 0.9124], ["Sn", 0.4598, 0.2448, 0.8326], ["Sn", 0.4951, 0.1127, 0.7063], ["O", 0.8551, 0.6244, 0.6718], ["P", 0.9508, 0.7818, 0.7749], ["O", 0.4418, 0.0431, 0.8427], ["O", 0.1567, 0.8247, 0.618], ["O", 0.241, 0.5439, 0.7046], ["O", 0.0581, 0.4118, 0.749], ["O", 0.4083, 0.3822, 0.8128], ["O", 0.3714, 0.2588, 0.8693], ["P", 0.4857, 0.485, 0.649], ["O", 0.8764, 0.8327, 0.7544], ["O", 0.7605, 0.6227, 0.9045], ["O", 0.6632, 0.3472, 0.8492], ["O", 0.0009, 0.1112, 0.9154], ["O", 0.107, 0.6527, 0.6748], ["O", 0.172, 0.8328, 0.9652], ["O", 0.9979, 0.0022, 0.6166], ["O", 0.8358, 0.6666, 0.6159], ["O", 0.5029, 0.9936, 0.6179], ["O", 0.2668, 0.9648, 0.9047], ["P", 0.7341, 0.0199, 0.7328], ["O", 0.2972, 0.461, 0.7748], ["O", 0.6317, 0.8361, 0.9659], ["O", 0.6635, 0.3208, 0.6164], ["O", 0.7959, 0.3272, 0.7567], ["O", 0.6015, 0.0229, 0.722], ["Sn", 0.5098, 0.1684, 0.6408], ["O", 0.7834, 0.8623, 0.928], ["Sn", 0.7124, 0.4817, 0.9365], ["Sn", 0.332, 0.9927, 0.9447], ["O", 0.76, 0.9146, 0.7164], ["O", 0.0784, 0.9432, 0.8665], ["O", 0.4924, 0.4863, 0.6164], ["O", 0.0624, 0.7247, 0.8842], ["O", 0.9468, 0.82, 0.8058], ["Sn", 0.9923, 0.669, 0.64], ["O", 0.1806, 0.7177, 0.7364], ["O", 0.3702, 0.7563, 0.6727], ["O", 0.9841, 0.9881, 0.9631], ["O", 0.0902, 0.4204, 0.9276], ["O", 0.1884, 0.331, 0.967], ["Sn", 0.8654, 0.7987, 0.7079], ["O", 0.3609, 0.6796, 0.6161], ["O", 0.5944, 0.9428, 0.92], ["O", 0.1833, 0.4934, 0.6549], ["O", 0.6935, 0.7949, 0.8775], ["O", 0.4902, 0.492, 0.9645], ["P", 0.181, 0.86, 0.7363], ["Sn", 0.7325, 0.438, 0.6905], ["P", 0.9551, 0.3857, 0.9437], ["O", 0.5136, 0.6734, 0.9242], ["P", 0.4414, 0.4961, 0.7898], ["O", 0.4936, 0.0035, 0.9655], ["Sn", 0.8544, 0.0966, 0.8325], ["P", 0.9466, 0.9756, 0.9306], ["O", 0.8966, 0.6196, 0.7712], ["Sn", 0.5513, 0.8436, 0.7888], ["P", 0.1705, 0.3455, 0.6479]]}, "definitions": "The barrier for holes is the channel's valence edge less the insulator's, and that for electrons is the insulator's conduction edge less the channel's. By our own rule, the glass's valence edge passes over one filled level for every 20 anions, which in oxides usually puts it 0.2 to 0.7 eV under the highest, and with nitrogen can put it further. Its conduction edge passes over up to as many empty levels that are spread over fewer than ten atoms.", "notes_on_the_results": {"why_null": "Most of this design's stacks have no gap, so charge can cross their interfaces and pin the line-up. The mean barriers are left null, as are those of each stack with no gap."}, "run_times": ["r²SCAN and HSE06 on the channel's crystal (8 atoms): 8 s on 16 vCPUs (Intel Xeon).", "melt, quench and vibrations of the glass with PET-MAD, 6 runs (104 atoms): 1,321 to 2,279 s each on 4 vCPUs (AMD EPYC, Intel Xeon).", "r²SCAN relaxation of the glass in the DFT code, 6 runs (104 atoms): 208 to 545 s each on 16 vCPUs (AMD EPYC, Intel Xeon).", "levels of the glass in the DFT code, once with HSE06 and twice with dielectric-dependent PBE0, 6 runs (104 atoms): 262 to 427 s each on 16 vCPUs (AMD EPYC, Intel Xeon).", "melt and quench of the insulator on the channel with PET-MAD, 10 runs (284 atoms): 820 to 1,860 s each on 16 vCPUs (AMD EPYC, Intel Xeon).", "r²SCAN relaxation of the stack in the DFT code, 10 runs (380 atoms): 217 to 698 s each on 16 vCPUs (AMD EPYC, Intel Xeon)."]}